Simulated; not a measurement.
{"formula": "Rh2SbAs", "space_group": "Pmc2_1", "property": "plasma frequency and Fermi velocity", "method": {"name": "r²SCAN", "program": "The DFT code and BoltzTraP2 26.3.1", "known_error": "In our tests on 28 metals, its plasma frequencies missed the measured ones by 13% in the median and were mostly too high, most of all in the magnets Fe and FeSn, at 1.7 and 2.6 times the measured."}, "notes": ["BoltzTraP2 interpolated the bands from 1664 irreducible k-points. The sums over the Fermi surface are at 300 K, without spin–orbit coupling. The plasma frequency is Drude's, unscreened. All electrons are taken to have one mean free path λ, which isn't calculated. Correlations that make electrons heavier are left out."], "structure": {"cell": {"a": 3.715, "b": 6.42, "c": 5.806}, "sites": [["Rh", "2a", 0, 0.0427, 0], ["Rh", "2b", 0.5, 0.4202, 0.015], ["Sb", "2a", 0, 0.3389, 0.689], ["As", "2b", 0.5, 0.1466, 0.2879]], "relaxed_in": "r²SCAN", "starting_structure": "a calculated one from the Open Quantum Materials Database"}, "values": {"plasma_frequency_eV": 2.9, "rms_fermi_velocity_1e5_m_per_s": 3.68, "resistivity_times_mean_free_path_1e-16_ohm_m2": 25.2, "lowest_plasma_frequency_eV": 2.29, "highest_plasma_frequency_eV": 3.18, "resistivity_times_mean_free_path_along_best_axis_1e-16_ohm_m2": 21.5, "resistivity_times_mean_free_path_along_worst_axis_1e-16_ohm_m2": 35.2}, "ground_state": {"method": "r²SCAN", "program": "dft", "energy_above_hull_meV_per_atom": 42, "magnetic_order": "none"}, "notes_on_the_results": {"notes": ["The plasma frequency is 3.18 eV along a, 3.15 along c and 2.29 along b, with a root mean square of 2.90. On their own k-mesh, these sums have 0.41 states per eV and atom at the Fermi level.", "The resistivity times λ is 21.5 × 10⁻¹⁶ Ω m² along c, 22.7 along a and 35.2 along b, with a harmonic mean of 25.2.", "The remaining notes are on the crystal's structure and ground state.", "Another structure of this formula, one from Alexandria in space group P2_1/c, lies 11 meV per atom below the crystal."]}, "run_times": {"this_property": ["r²SCAN single point with band energies (8 atoms, 320 k-points, bands at 105 k-points): 41 s on 4 vCPUs (Intel Xeon).", "r²SCAN single point with band energies, 6 runs (8 atoms, 320 k-points): from 6 s (bands at 252 k-points) to 56 s (bands at 1,664 k-points) on 16 vCPUs, summing to 2.2 min.", "BoltzTraP2, band interpolation and Boltzmann transport, 4 runs (8 atoms, 4 bands): from 2 s (105 irreducible k-points) to 13 s (1,664 irreducible k-points) on 4 vCPUs (AMD EPYC), summing to 22 s.", "Together these used 39 vCPU-minutes."]}}